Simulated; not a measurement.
{"formula": "PtGe", "space_group": "Pnma", "property": "barrier to an atom's migration", "of": {"atom": "Ge", "mechanism": "interstitial", "path": "the easiest"}, "method": {"name": "r²SCAN in a supercell, on paths from nudged elastic bands in the learned potential PET-MAD", "program": "The DFT code, with UPET 0.3.1 and ASE 3.30 for the paths", "known_error": ""}, "notes": ["The barrier is the least energy, above the lowest form of one isolated interstitial, at which the hops that were found join into an endless path. The energy to make the interstitial, its binding to other defects, and zero-point motion are left out.", "The supercell has 64 atoms and repeats every 11.2 Å, with the crystal's lattice held. The interstitial is neutral, since the crystal is a metal.", "The potential's own figures and the hops' lengths come from structures that the learned potential PET-MAD relaxed and DFT didn't. The potential was trained on r²SCAN.", "The search follows a limited number of forms and hops, and can miss a lower path.", "Fixed settings of the search for hops, unless a run says otherwise: BFGS relaxes the defect's forms to 0.015 eV/Å or for 150 steps, whichever comes first. Each hop is first relaxed halfway along, in up to 5 of the roomiest ways past the atoms in between. Only hops that may bear on a barrier, and a few more, get a band, by one of those ways. Another way gets one only if its middle lies below that band's top, so a lower way can be missed. A band starts with 5 to 9 images between its ends, and has springs of 1 eV/Å² and the improved tangent. FIRE moves it to 0.3 eV/Å or for 25 steps, and then, with its top image climbing and looser limits for the others, to 0.04 eV/Å or for 80 steps. A band that passes a resting place is split there. A top image that hasn't settled is then moved on its own, by BFGS. A hop is given up if its ends relax to other places, if over 0.12 eV/Å is left on its top image, or if an atom jumps over 2.2 Å between images. In a larger cell BFGS relaxes each form and saddle to 0.01 eV/Å or for 110 steps, with a saddle kept from moving along its unstable mode, or along its band if none is found. It counts as lost there if its fastest atom's distance to one of its 4 nearest neighbours changes by over 0.3 Å. Any band still running 120 minutes into the search is stopped, and so is any relaxation at 180 minutes.", "Fixed settings of the denser bands in PET-MAD: up to 12 hops that still have no saddle, and may decide the easiest path or the barrier that was asked for, get such bands from two starts, and keep the lower. Those have 7 to 35 images between their ends, whatever number the run has set, and springs of 5 eV/Å². FIRE moves them whole for up to 250 steps, and only then do their top images climb, by BFGS. They are given up 220 minutes into the search, and in this potential the search's other two limits on time are 180 minutes longer than usual.", "Fixed settings of DFT's correction of a hop: it takes up to 10 quasi-Newton steps, which start from the potential's force constants and move no atom over 0.2 Å. They end once the next is predicted to change the energy by under 0.02 eV, or 0.06 after the last that is allowed, and that change is added. A saddle whose first forces reach 0.15 eV/Å (rms) is also tested by a step off it, if any step is left.", "The values leave out spin–orbit coupling."], "caution": "Some of these results are doubtful; see the notes after them.", "structure": {"cell": {"a": 5.777, "b": 3.712, "c": 6.125}, "sites": [["Pt", "4c", 0.003, 0.25, 0.1935], ["Ge", "4c", 0.3131, 0.25, 0.9129]], "relaxed_in": "r²SCAN", "starting_structure": "a measured one from the Crystallography Open Database"}, "values": {"barrier_eV": 0.52, "path_crosses_the_crystal": "along b", "hops_calculated_in_DFT": [{"between": "form A and form A", "length_Å": 2.33, "saddle_above_the_lowest_form_eV": 0.52}, {"between": "form A and form A", "atoms_move_by_Å": [2.28, 1.57], "saddle_above_the_lowest_form_eV": 0.8}], "energy_above_the_lowest_form_eV": {"the form that turned up along a path": 0.0, "form A": 0.17}, "neighbours_of_the_moving_atom": {"at_the_limiting_saddle": "3 Ge at 2.33 to 2.57 Å and 3 Pt at 2.34 to 2.65 Å", "nearest_other_atom_there": "Ge at 3.32 Å", "nearest_Ge_there_had_they_not_moved": "1.99 to 2.58 Å"}, "by_the_learned_potential_alone": {"barrier_without_size_correction_eV": 0.72, "energies_along_the_limiting_hop_without_size_correction_eV": [0.4, 0.56, 0.62, 0.45, 0.0, 0.32, 0.72, 0.47, 0.4], "limiting_hop_bows_by_Å": 1.2}}, "ground_state": {"method": "r²SCAN", "program": "dft", "energy_above_hull_meV_per_atom": 0, "magnetic_order": "none"}, "notes_on_the_results": {"notes": ["As the potential relaxes it in this supercell, without DFT, the interstitial can rest in several forms. The lowest turned up only along one of the paths, and is at (0.05, 0.14, 0.19), with 3 Ge at 2.39 to 2.77 Å and 3 Pt at 2.42 to 2.74 Å (1 atom of Pt has moved 2.0 Å). Form A, which is 0.40 eV higher, is at (0.04, 0.25, 0.89), with 2 Ge at 2.27 to 2.46 Å and 3 Pt at 2.36 to 2.44 Å. Form B, which is 1.14 eV higher, is at (0.18, 0.25, 0.57), with 4 Ge at 2.44 to 2.50 Å and 6 Pt at 2.55 to 2.96 Å.", "The barrier isn't corrected for the strain between the defect and its periodic copies, which is often worth 0.1 eV. The potential's correction, from a cell of 256 atoms (16.8 Å), wasn't applied, since the potential misses r²SCAN's energy for a form or saddle here by over 0.2 eV. The potential's own barrier is about the same in both cells, at 0.72 and 0.76 eV.", "In the potential, and before any correction for the cell's size, the limiting hop has a resting place on the way, 0.72 eV below the saddle.", "On the potential's interstitial and saddle, r²SCAN found forces of 0.12 eV/Å (rms). Relaxing them in r²SCAN moved atoms by up to 0.10 Å. That took 2 steps for the interstitial and 2 steps for the saddle.", "Of 13 candidate hops, the potential has a finished band for 11. With no correction for the cell's size, it has the limiting hop's top at 0.72 eV. The lowest hops that this calculation left to the potential are one from form B to form B, in which 2 atoms move together, by 2.16 and 2.01 Å, with its top at 1.23 eV; one from form B to form B, in which 2 atoms move, but not in step, by 2.25 and 2.15 Å, at 1.23 eV; one from form A to form B, in which 2 atoms move together, by 2.14 and 1.57 Å, at 1.24 eV. Those with no finished band include one from form B to form B, in which 2 atoms move, by 2.25 and 2.01 Å, whose roughly relaxed middle lies at 0.93 eV (though its saddle is probably over 1.14).", "The limiting hop has another hump, at 0.62 eV in the potential, which DFT didn't calculate, so the barrier may be higher.", "Joining hops into one network in all three directions takes 0.95 eV with a size correction, by a calculation that rests partly on structures which only the potential relaxed.", "In the supercell the potential has 0.72 eV for the saddle that limits its own easiest path, and on the same structures, with no atom moved, a second potential, PET-OMat, has 0.65 eV."]}, "run_times": {"this_property": ["The learned potential PET-MAD, relaxations and nudged elastic bands for an interstitial's hops, then single points of the smaller cell in PET-OMat (65 atoms, at least 11 paths, minima and saddles relaxed again with 257 atoms): 1.9 h on 16 vCPUs (AMD EPYC).", "The learned potential PET-MAD, finite-difference Hessian to precondition DFT's steps, 4 runs (65 atoms): 48 to 52 s each on 4 vCPUs (AMD EPYC), summing to 3.4 min.", "r²SCAN single point, 2 runs (65 atoms, 72 k-points): 3.8 to 3.9 min each on 16 vCPUs (AMD EPYC).", "r²SCAN single point, 9 runs (65 atoms, 72 k-points): 88 s to 3.3 min each on 16 vCPUs (AMD EPYC), summing to 22 min.", "Together these used 38 vCPU-hours."]}}